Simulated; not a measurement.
{"formula": "C4H16In2N2Sb2Se7", "space_group": "C2/c", "property": "refractive index and optical absorption", "method": {"name": "r²SCAN+rVV10 by independent particles, moved to HSE06's gap, without excitons, local fields, phonons or spin–orbit coupling", "program": "dft", "known_error": "In our tests on 54 crystals with direct gaps over 1.2 eV, it missed the refractive index measured below the gap by 3% on average, while Abbe numbers were about a quarter too high, and absorption near the edge was often only half the measured."}, "notes": ["Local fields would lower the index and the absorption most for light polarised perpendicular to its layers. In our tests on four layered semiconductors, that index less the one within the layers was 0.2 to 0.6 too high, so a large birefringence may be half the real one, and a small one many times too small or of the wrong sign. If p, d or f levels of Sb form a band edge, spin–orbit coupling mixes them, which can brighten a weak or forbidden transition, though not one that parity forbids, and can shrink the spread between polarisations.", "The onsets share the error of HSE06's gap. In our tests on 150 semiconductors to which it gave 1 to 4 eV, HSE06 missed the measured gap by 0.3 eV on average, and was up to about 1 eV too narrow in ionic ones.", "Coordinates of k are in the reciprocal axes of the conventional cell.", "The remaining notes are on the crystal's structure and ground state.", "The gap in r²SCAN+rVV10 is typically 20 to 30% too narrow, by our tests."], "structure": {"cell": {"a": 19.93, "b": 7.222, "c": 17.127, "beta": 123.77}, "sites": [["N", "8f", 0.1959, 0.0755, 0.3527], ["H", "8f", 0.1386, 0.0699, 0.3396], ["H", "8f", 0.1553, 0.1392, 0.2134], ["H", "8f", 0.1706, 0.3345, 0.286], ["H", "8f", 0.1777, 0.1733, 0.7802], ["H", "8f", 0.2225, 0.1972, 0.9038], ["H", "8f", 0.2346, 0.1257, 0.4197], ["H", "8f", 0.2186, 0.3896, 0.1369], ["H", "8f", 0.2555, 0.2147, 0.3005], ["In", "8f", 0.0453, 0.2656, 0.8925], ["Sb", "8f", 0.0345, 0.2378, 0.452], ["C", "8f", 0.1942, 0.2007, 0.2829], ["C", "8f", 0.2212, 0.1157, 0.8495], ["Se", "4e", 0, 0.9471, 0.25], ["Se", "8f", 0.0824, 0.3775, 0.6145], ["Se", "8f", 0.1263, 0.4328, 0.4193], ["Se", "8f", 0.1362, 0.037, 0.0282]], "relaxed_in": "r²SCAN+rVV10", "starting_structure": "a measured one from the Crystallography Open Database"}, "values": {"refractive_index_at_long_wavelengths": 2.28, "electronic_permittivity": 5.22, "refractive_index_at_589_nm": 2.45, "refractive_index_at_589_nm_by_polarisation": {"at 58° from a": 2.3, "at 25° from c": 2.46, "along b": 2.57}, "birefringence_at_long_wavelengths": 0.2, "birefringence_at_589_nm": 0.264, "abbe_number": 9.8, "onset_of_direct_absorption_at_1_per_μm_eV": 3.18, "onset_above_band_gap_eV": 0.19, "onset_of_direct_absorption_at_10_per_μm_eV": 3.46, "direct_absorption_at_589_nm_per_μm": 0, "efficiency_of_an_ideal_solar_cell_0.5_μm_thick_by_direct_absorption_percent": 3.0}, "ground_state": {"method": "r²SCAN+rVV10", "program": "dft", "energy_above_hull_meV_per_atom": 27, "magnetic_order": "none"}, "notes_on_the_results": {"notes": ["Every transition is moved up by 0.53 eV, which makes the least direct gap 3.07 eV, as in HSE06. The band gap in HSE06 is 3.00 eV, and without phonons nothing is absorbed between the two.", "The transition across r²SCAN+rVV10's least direct gap, at a point near k = (0.75, 0.33, 0), is weak: its Kane energy 2|p|²/m is 0.07 eV, as a mean over polarisations. The first transition at that point whose mean Kane energy is 1 eV or more lies 0.74 eV higher.", "Some polarisation reaches 1 per μm at 3.12 eV, and at 3.23 eV all of them do, a spread of 0.12 eV. The first polarisation lies at 10° from a and the last along b, 90° apart.", "Up to 10 eV, the mean ε₂, smoothed by 0.1 eV, has peaks of 8.0 at 4.8 eV and 5.9 at 7.4 eV.", "Sunlight (AM1.5G) offers 1.9 mA/cm² above the band gap of 3.00 eV, of which a film 500 nm thick on a mirror, with no reflection at its front, absorbs 1.2 by direct transitions. With only the radiative loss of a perfect absorber with that gap, a film's efficiency would be 3.0%."]}, "run_times": {"this_property": ["HSE06 single point with band energies (66 atoms, 5 k-points, bands at 9 k-points): 64 s on 32 vCPUs (AMD EPYC).", "r²SCAN+rVV10 single point with independent-particle optics (66 atoms, 24 k-points, 12-point k-mesh for the optics, 421 bands, k·p interpolation between the k-points): 77 s on 16 vCPUs (AMD EPYC).", "r²SCAN+rVV10 single point with independent-particle optics (66 atoms, 24 k-points, 1 k-point for the optics, 106 empty bands): 62 s on 16 vCPUs (AMD EPYC).", "Together these used 71 vCPU-minutes."]}}